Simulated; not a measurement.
{"series": "Ions by the loss of Et from BH₃₋ₙEtₙ, in the gas", "what_changes": "the number of H ligands that Et replaces, n", "about": "These values are gathered from the members' own records, and the series may have further members that aren't given here. A pair of members is compared in the methods that have both. The methods disagree on it if two put it in opposite orders, each by more than any stated margin, and it's otherwise too close to tell if one is within that margin. Signs are counted likewise. A percentage is null where the mean size is within the margin. Agreement between methods doesn't show that they're right.", "quantities": [{"quantity": "the threshold at 0 K of dissociative attachment, with the electron on what is lost, in eV", "methods_and_checks": ["A threshold is the least energy that an electron has to bring for the parts at rest, with no barrier or resonance calculated, and a negative one means that the step gives out energy. Single points in PySCF, in a triple-zeta basis with diffuse functions (quadruple zeta for CCSD(T)), on ωB97X-D3(BJ) structures, with a shared spin–orbit shift and, unless the value is vertical, zero-point energy. A member may never have been made. Each ion has the lowest form that any start reached. Other isomers weren't searched for, and may lie lower. Thresholds of attachment aren't checked against measurements."], "members": [{"member": "e⁻ + BH2Et → BH2 + C2H5⁻", "ωB97M-V": 4.65, "PBE0-D3(BJ)": 4.62, "r²SCAN-D4": 4.46, "B2GP-PLYP-D3(BJ)": 4.58, "CCSD(T)": 4.55}, {"member": "e⁻ + BHEt2 → BHEt + C2H5⁻", "ωB97M-V": 4.59, "PBE0-D3(BJ)": 4.54, "r²SCAN-D4": 4.38, "B2GP-PLYP-D3(BJ)": 4.52, "CCSD(T)": 4.5}, {"member": "e⁻ + BEt3 → BEt2 + C2H5⁻", "ωB97M-V": 4.56, "PBE0-D3(BJ)": 4.48, "r²SCAN-D4": 4.33, "B2GP-PLYP-D3(BJ)": 4.49, "CCSD(T)": 4.48}], "agreement": {"margin": 0.05, "all methods": {"on_each_member's_sign": {"agree": 3, "disagree": 0}, "on_each_pair's_order": {"agree": 1, "disagree": 0, "too_close_to_tell": 2}}, "PBE0-D3(BJ) against ωB97M-V": {"on_each_member's_sign": {"agree": 3, "disagree": 0}, "on_each_pair's_order": {"agree": 2, "disagree": 0, "too_close_to_tell": 1}, "mean_difference": -0.0533, "mean_absolute_difference_as_percent_of_the_mean_size": 1.2, "mean_absolute_difference_in_changes_between_members_as_percent_of_their_mean_size": 55.6}, "r²SCAN-D4 against ωB97M-V": {"on_each_member's_sign": {"agree": 3, "disagree": 0}, "on_each_pair's_order": {"agree": 2, "disagree": 0, "too_close_to_tell": 1}, "mean_difference": -0.21, "mean_absolute_difference_as_percent_of_the_mean_size": 4.6, "mean_absolute_difference_in_changes_between_members_as_percent_of_their_mean_size": 44.4}, "B2GP-PLYP-D3(BJ) against ωB97M-V": {"on_each_member's_sign": {"agree": 3, "disagree": 0}, "on_each_pair's_order": {"agree": 2, "disagree": 0, "too_close_to_tell": 1}, "mean_difference": -0.07, "mean_absolute_difference_as_percent_of_the_mean_size": 1.5, "mean_absolute_difference_in_changes_between_members_as_percent_of_their_mean_size": 0.0}, "CCSD(T) against ωB97M-V": {"on_each_member's_sign": {"agree": 3, "disagree": 0}, "on_each_pair's_order": {"agree": 1, "disagree": 0, "too_close_to_tell": 2}, "mean_difference": -0.09, "mean_absolute_difference_as_percent_of_the_mean_size": 2.0, "mean_absolute_difference_in_changes_between_members_as_percent_of_their_mean_size": 22.2}}}, {"quantity": "the threshold at 0 K of dissociative ionisation, in eV", "methods_and_checks": ["A threshold is the least energy that an electron has to bring for the parts at rest, with no barrier or resonance calculated, and a negative one means that the step gives out energy. Single points in PySCF, in a triple-zeta basis with diffuse functions (quadruple zeta for CCSD(T)), on ωB97X-D3(BJ) structures, with a shared spin–orbit shift and, unless the value is vertical, zero-point energy. A member may never have been made. Each ion has the lowest form that any start reached. Other isomers weren't searched for, and may lie lower. The check that follows covers only the members that are marked as within it. On 16 measured thresholds of dissociative ionisation (of halomethanes, three hydrides and three carbonyls), ωB97M-V is off by a mean of 0.25 eV (2.1%), which passes the limit of 3% that was set beforehand, as do its trends."], "members": [{"member": "e⁻ + BH2Et → BH2⁺ + C2H5 + 2 e⁻", "ωB97M-V": 12.57, "PBE0-D3(BJ)": 12.66, "r²SCAN-D4": 12.57, "B2GP-PLYP-D3(BJ)": 12.45, "CCSD(T)": 12.54}, {"member": "e⁻ + BHEt2 → BHEt⁺ + C2H5 + 2 e⁻", "ωB97M-V": 11.07, "PBE0-D3(BJ)": 11.08, "r²SCAN-D4": 10.93, "B2GP-PLYP-D3(BJ)": 10.99, "CCSD(T)": 11.14}, {"member": "e⁻ + BEt3 → BEt2⁺ + C2H5 + 2 e⁻", "ωB97M-V": 10.06, "PBE0-D3(BJ)": 10.01, "r²SCAN-D4": 9.85, "B2GP-PLYP-D3(BJ)": 9.99, "CCSD(T)": 10.19}], "agreement": {"margin": 0.05, "all methods": {"on_each_member's_sign": {"agree": 3, "disagree": 0}, "on_each_pair's_order": {"agree": 3, "disagree": 0}}, "PBE0-D3(BJ) against ωB97M-V": {"on_each_member's_sign": {"agree": 3, "disagree": 0}, "on_each_pair's_order": {"agree": 3, "disagree": 0}, "mean_difference": 0.0167, "mean_absolute_difference_as_percent_of_the_mean_size": 0.4, "mean_absolute_difference_in_changes_between_members_as_percent_of_their_mean_size": 5.6}, "r²SCAN-D4 against ωB97M-V": {"on_each_member's_sign": {"agree": 3, "disagree": 0}, "on_each_pair's_order": {"agree": 3, "disagree": 0}, "mean_difference": -0.117, "mean_absolute_difference_as_percent_of_the_mean_size": 1.0, "mean_absolute_difference_in_changes_between_members_as_percent_of_their_mean_size": 8.4}, "B2GP-PLYP-D3(BJ) against ωB97M-V": {"on_each_member's_sign": {"agree": 3, "disagree": 0}, "on_each_pair's_order": {"agree": 3, "disagree": 0}, "mean_difference": -0.09, "mean_absolute_difference_as_percent_of_the_mean_size": 0.8, "mean_absolute_difference_in_changes_between_members_as_percent_of_their_mean_size": 2.0}, "CCSD(T) against ωB97M-V": {"on_each_member's_sign": {"agree": 3, "disagree": 0}, "on_each_pair's_order": {"agree": 3, "disagree": 0}, "mean_difference": 0.0567, "mean_absolute_difference_as_percent_of_the_mean_size": 0.7, "mean_absolute_difference_in_changes_between_members_as_percent_of_their_mean_size": 6.4}}}, {"quantity": "the threshold at 0 K of dissociative attachment, with the electron on what remains, in eV", "methods_and_checks": ["A threshold is the least energy that an electron has to bring for the parts at rest, with no barrier or resonance calculated, and a negative one means that the step gives out energy. Single points in PySCF, in a triple-zeta basis with diffuse functions (quadruple zeta for CCSD(T)), on ωB97X-D3(BJ) structures, with a shared spin–orbit shift and, unless the value is vertical, zero-point energy. A member may never have been made. Each ion has the lowest form that any start reached. Other isomers weren't searched for, and may lie lower. Thresholds of attachment aren't checked against measurements."], "members": [{"member": "e⁻ + BH2Et → BH2⁻ + C2H5", "note": "The singlet of BH2⁻ lies too close to its triplet to be sure of its spin.", "ωB97M-V": 4.14, "PBE0-D3(BJ)": 3.83, "r²SCAN-D4": 3.53, "B2GP-PLYP-D3(BJ)": 4.1, "CCSD(T)": 4.07}, {"member": "e⁻ + BHEt2 → BHEt⁻ + C2H5", "note": "The methods disagree on the spin of BHEt⁻: the triplet is lower in r²SCAN-D4, by up to 0.13 eV. The relaxed BHEt⁻ is taken as the singlet in every method.", "ωB97M-V": 4.15, "PBE0-D3(BJ)": 4.13, "r²SCAN-D4": 3.96, "B2GP-PLYP-D3(BJ)": 4.15, "CCSD(T)": 4.05}, {"member": "e⁻ + BEt3 → BEt2⁻ + C2H5", "ωB97M-V": 4.04, "PBE0-D3(BJ)": 3.98, "r²SCAN-D4": 3.81, "B2GP-PLYP-D3(BJ)": 3.97, "CCSD(T)": 3.89}], "agreement": {"margin": 0.05, "all methods": {"on_each_member's_sign": {"agree": 3, "disagree": 0}, "on_each_pair's_order": {"agree": 1, "disagree": 1, "too_close_to_tell": 1}}, "PBE0-D3(BJ) against ωB97M-V": {"on_each_member's_sign": {"agree": 3, "disagree": 0}, "on_each_pair's_order": {"agree": 1, "disagree": 1, "too_close_to_tell": 1}, "mean_difference": -0.13, "mean_absolute_difference_as_percent_of_the_mean_size": 3.2, "mean_absolute_difference_in_changes_between_members_as_percent_of_their_mean_size": 263.6}, "r²SCAN-D4 against ωB97M-V": {"on_each_member's_sign": {"agree": 3, "disagree": 0}, "on_each_pair's_order": {"agree": 1, "disagree": 1, "too_close_to_tell": 1}, "mean_difference": -0.343, "mean_absolute_difference_as_percent_of_the_mean_size": 8.4, "mean_absolute_difference_in_changes_between_members_as_percent_of_their_mean_size": 381.8}, "B2GP-PLYP-D3(BJ) against ωB97M-V": {"on_each_member's_sign": {"agree": 3, "disagree": 0}, "on_each_pair's_order": {"agree": 2, "disagree": 0, "too_close_to_tell": 1}, "mean_difference": -0.0367, "mean_absolute_difference_as_percent_of_the_mean_size": 0.9, "mean_absolute_difference_in_changes_between_members_as_percent_of_their_mean_size": 63.6}, "CCSD(T) against ωB97M-V": {"on_each_member's_sign": {"agree": 3, "disagree": 0}, "on_each_pair's_order": {"agree": 2, "disagree": 0, "too_close_to_tell": 1}, "mean_difference": -0.107, "mean_absolute_difference_as_percent_of_the_mean_size": 2.6, "mean_absolute_difference_in_changes_between_members_as_percent_of_their_mean_size": 72.7}}}]}